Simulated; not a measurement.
{"formula": "RuSi", "space_group": "P2_13", "property": "point defect", "of": {"defect": "B on Si's site"}, "method": {"name": "HSE06 supercell at one k-point, with the atoms relaxed from where r²SCAN left them after a search in PBEsol, and corrected for its size, with r²SCAN's changes of energy in a larger supercell of 160 atoms", "program": "VASP 6.6.1, with our DFT code for the band gap and the permittivities, our DFT code for the step to the valence-band top and the gap's change on relaxing, and pydefect 0.10.1 for the correction", "known_error": "Only two deep acceptors' levels were checked, which were 0.06 and 0.13 eV deeper than measured; those tests had no larger supercell and no relaxation in the hybrid. Any check of this hybrid's levels against measurement, here or in the notes, used r²SCAN's step from the supercell's highest filled level to the valence-band top. None was repeated with the hybrid's own step, which is used here. That step is calculated in our DFT code, and is taken to be the same in VASP."}, "notes": ["Charges from +1 to −1 were calculated, in a supercell of 72 atoms whose images lie 10.5 Å apart. There, at one mean-value k-point, away from Γ, VASP relaxed eight defect structures with PBEsol, and then, with r²SCAN, the best at each charge that the defect held. A relaxation stops, often at its first step in the second functional, once it is predicted to gain under 4 meV more in the first or 8 meV in the second, and that gain is counted. One that runs out of steps may have up to 50 meV left. The size correction (after Kumagai and Oba) uses a static permittivity of 46, from our DFT code's perturbation theory with r²SCAN. That functional gives this crystal a direct gap of only 0.40 eV, so the permittivity is a rough one, from a coarse k-mesh that avoids the points of high symmetry.", "This method can miss carriers that trap themselves on low-spin Co in its oxides, so it may miss one on Ru here, and a shallow level may in truth be deep.", "Only the nearest neighbours are listed, so longer bonds may be left out.", "A shallow level's depth isn't the hybrid's own, since the model takes its mass and permittivity from the study in r²SCAN.", "The remaining notes are on the crystal's structure and ground state.", "In an intermetallic compound, boride, carbide or silicide of a transition metal, the gap in r²SCAN can be too wide as well as too narrow."], "caution": "Some of these results are doubtful; see the notes after them.", "values": {"host_band_gap_eV": 0.74, "stable_charges": [0, -1], "transition_levels": [{"charges": "0/-1", "above_valence_band_eV": 0.01, "below_conduction_band_eV": 0.73, "kind": "shallow acceptor"}]}, "structure": {"cell": {"a": 4.705}, "sites": [["Ru", "4a", 0.1207, 0.1207, 0.1207], ["Si", "4a", 0.4125, 0.4125, 0.4125]], "relaxed_in": "r²SCAN", "starting_structure": "a calculated one from the Materials Project"}, "ground_state": {"method": "r²SCAN", "program": "our DFT code", "energy_above_hull_meV_per_atom": 0, "magnetic_order": "none"}, "notes_on_the_results": {"notes": ["VASP then relaxed the perfect cell and two of the defect's structures in HSE06, on the same lattice. The perfect cell's atoms moved by up to 0.02 Å, which gained 0.06 eV, and the defect's structures were given the same moves beforehand. The valence-band top is the perfect cell's highest level, moved by HSE06's own step from its k-point to the true top, and the gap of 0.7 eV is HSE06's by our DFT code. The step from the perfect cell's highest filled level to the valence-band top is 0.15 eV, by two HSE06 runs in our DFT code: the relaxed perfect supercell at its one k-point, and the crystal's own cell on a k-mesh, with its atoms given that part of the supercell's moves which keeps the crystal's symmetry. Having only one k-point shifts that level, usually downwards through the exact exchange, and counting the step from it cancels that error.", "With r²SCAN, VASP also relaxed the states that are stable or nearly so in a larger supercell, of 160 atoms whose images lie 14.1 Å apart, and corrected them likewise. That changed their energies by 0.00 eV at −1. HSE06 wasn't run in that cell, and its energies at those charges are given the same changes.", "As the Fermi level rises through the gap, the defect's charge goes from 0 to −1. (0/−1) is shallow: no deeper state of its hole was found, and a hydrogen-like model with a calculated band mass of 1.5 free-electron masses binds it by roughly 0.01 eV. No positive state was found to be stable in the gap.", "Counting from the valence-band top, the study from r²SCAN's energies, in the same gap, has (0/−1) shallow, about 0.01 eV from the valence-band top by a hydrogen-like model.", "At a charge of −1, it has 7 Ru at 2.24 to 2.79 Å, where Si had 7 Ru at 2.37 to 2.71 Å.", "In HSE06 some of the charge is in a band at a charge of 0, so that state is left out.", "The defect's own relaxation in HSE06 gained 0.01 eV at −1.", "These further numbers aren't settled. A state at a charge of 0 isn't counted, since some of the charge is in a band. If it is counted, then by HSE06's own states, at 0 and −1, (0/−1) lies 0.08 eV above the valence-band top. The energy of so spread a hole depends on the cell. At its one k-point, the perfect crystal's highest filled level lies 0.15 eV below the valence-band top, and the hole gains up to 0.14 eV by exchange with itself."]}, "run_times": {"this_property": ["Our DFT code, r²SCAN single point (8 atoms, 5×5×5 k-mesh): 2 s on 4 vCPUs (AMD EPYC).", "Our DFT code, HSE06 single point with band energies, 3 runs (8 atoms, 128 k-points): from 31 s (bands at 3 k-points) to 77 s (bands at 10 k-points) on 16 vCPUs (AMD EPYC), summing to 3.0 min.", "Our DFT code, r²SCAN single point with band energies (8 atoms, 250 k-points, bands at 4 k-points): 3 s on 4 vCPUs (AMD EPYC).", "Our DFT code, r²SCAN DFPT permittivity and Born charges with their ground state (8 atoms, 5×5×5 k-mesh): 69 s on 4 vCPUs (AMD EPYC).", "Our DFT code, r²SCAN DFPT Γ-point phonons with their ground state (8 atoms, 5×5×5 k-mesh): 4.8 min on 4 vCPUs (AMD EPYC).", "pydefect, finite-size charge corrections, 9 runs: 2 to 3 s each on 4 vCPUs (AMD EPYC), summing to 20 s.", "Our DFT code, HSE06 single point of the perfect supercell for the step to the valence-band top (72 atoms, 1 k-point): 19 s on 16 vCPUs (Intel Xeon).", "Our DFT code, HSE06 single point with band edges, on the relaxed atoms, for the step to the valence-band top (8 atoms, 216 k-points): 12 s on 16 vCPUs (Intel Xeon).", "Our DFT code, HSE06 single point with band edges for the step to the valence-band top (8 atoms, 216 k-points): 58 s on 16 vCPUs (Intel Xeon).", "Its runs, timed or not, include those on the perfect crystal, and the semilocal search for the defect's structures."]}}